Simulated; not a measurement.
{"material": "amorphous Ta₈₇Ba₁₃ oxide", "family": "optical oxide films and glasses", "design": {"base": "Ta", "second": "Ba", "second_percent": 13, "third": null, "third_percent": 0, "fourth": null, "fourth_percent": 0}, "nominal_atomic_percent": {"Ba": 3.93, "O": 69.74, "Ta": 26.32}, "method": "One cell of this glass, which learned potentials quenched from the melt and DFT then relaxed. One cell's values scatter about the glass's. Springs kept the hot anions from pairing. So fast a quench leaves more disorder than a real glass has, and the composition may really crystallise or unmix. VASP then calculated the cells in r²SCAN+rVV10 at one k-point, without spin. A cell counts as relaxed if no force is over 0.15 eV/Å. A learned potential proposes how the ions follow a strain or a field, and directions in which it slides are pinned. That can leave one cell's modulus a fifth too high. The moduli are Voigt's averages, an upper bound. Neighbours are counted within 1.32 times the cation's usual distance to its three nearest anions, and their means are over the cations. The mean bond length averages each kind of bond's median. The formation energy is from the elements' crystals and molecules, whose runs had their own cutoff and k-meshes, with no correction. The electrons' responses are plain r²SCAN's. The spectrum is of independent electrons on a finer mesh, with the empty bands raised by HSE06's shift. Tauc's line is fitted where α is 30,000 to 200,000 per cm, and no gap is given where it ends well below the cells' lowest transitions. The index is at 633 nm, from ε∞ in a finite field, with that spectrum's dispersion.", "check_against_measurements": {"summary": "Against measurements on dense films and bulk glasses of oxides and oxynitrides, this method's mean error, and its root-mean-square error in a change, were: density 1% low and 5% (45 cases); Young's modulus 18% low and 21% (29 cases); index 1% high and 3% (34 cases); dielectric constant κ 3% low and 37% (76 cases); Tauc gap 13% low and 23% (31 cases, and 1 with no value). Over amorphous materials of all sorts, they were 1% high and 2% for 50 bond lengths, and 1% high and 13% for 53 coordination numbers. No formation energy or thermal conductivity was compared.", "properties": {"density": {"bar": "met", "least_change_taken_as_resolved": "12%"}, "Young's modulus": {"bar": "missed, with an error in a change of 21% (23% among films), against a bar of 11% and 64% for predicting no change", "least_change_taken_as_resolved": "26%"}, "refractive index": {"bar": "missed, with an error in a change of 4.1% among films, against a bar of 3.5% and 19% for predicting no change", "least_change_taken_as_resolved": "7%"}, "dielectric constant κ": {"bar": "missed, with an error in a change of 37% (45% among films), against a bar of 15% and 90% for predicting no change", "least_change_taken_as_resolved": "57%"}, "Tauc gap": {"bar": "missed, with an error in a change of 23%, against a bar of 9% and 39% for predicting no change", "least_change_taken_as_resolved": "26%"}, "mean bond length": {"bar": "missed, with an error in a change of 2.7% among films, against a bar of 2% and 22% for predicting no change", "least_change_taken_as_resolved": "4%"}, "mean coordination number": {"bar": "missed, with an error in a change of 13% (15% among films), against a bar of 10% and 69% for predicting no change", "least_change_taken_as_resolved": "17%"}}}, "atoms_in_the_cell": {"Ba": 4, "O": 69, "Ta": 26}, "density_g_per_cm3": 7.539, "youngs_modulus_gpa": 86.876, "mean_coordination": 6.067, "mean_bond_length_angstrom": 2.1, "formation_energy_ev_per_atom": -3.075, "static_dielectric_constant": 17.391, "refractive_index": 2.074, "tauc_gap_ev": 4.641, "bulk_modulus_gpa": 68.558, "shear_modulus_gpa": 33.704, "electronic_dielectric_constant": 4.138, "hse06_gap_between_levels_at_gamma_ev": 4.681, "failures": [], "structure_from_the_learned_potential": {"cubic_cell_side_angstrom": 11.33, "positions_angstrom": {"Ba": [[7.555, 3.55, 3.017], [11.096, 1.038, 5.039], [2.196, 11.043, 9.283], [9.751, 1.877, 9.004]], "O": [[5.691, 3.288, 8.392], [4.04, 1.581, 9.875], [4.311, 9.08, 8.427], [8.733, 5.591, 4.32], [5.274, 5.499, 6.157], [7.663, 2.525, 10.192], [8.628, 4.577, 0.706], [9.947, 3.282, 3.969], [9.232, 4.579, 9.688], [10.167, 5.861, 6.986], [1.629, 5.49, 2.686], [1.097, 8.818, 8.739], [10.376, 8.829, 7.025], [10.143, 2.919, 6.655], [1.931, 1.19, 6.62], [5.999, 8.762, 0.588], [8.891, 9.579, 9.613], [2.72, 3.852, 9.771], [8.037, 1.579, 1.573], [6.898, 5.448, 9.285], [6.489, 10.761, 2.383], [4.088, 3.23, 2.061], [1.566, 2.811, 3.446], [5.275, 4.853, 3.745], [7.943, 4.686, 6.934], [5.707, 0.055, 5.594], [10.328, 6.812, 9.218], [1.752, 6.163, 8.536], [10.996, 2.846, 1.597], [6.64, 8.496, 9.651], [6.206, 5.225, 0.979], [10.744, 7.468, 0.556], [10.652, 5.437, 1.859], [6.695, 7.305, 4.058], [3.625, 1.005, 4.154], [8.102, 7.596, 7.652], [4.435, 6.902, 2.614], [4.468, 2.768, 6.112], [7.022, 1.031, 8.106], [3.454, 10.188, 5.624], [9.127, 11.212, 6.958], [10.327, 0.207, 2.39], [1.971, 7.006, 0.377], [8.27, 0.428, 4.354], [9.035, 8.775, 4.784], [2.037, 2.186, 0.676], [3.826, 9.738, 11.088], [8.44, 6.895, 10.733], [0.845, 9.875, 4.725], [3.423, 4.885, 0.462], [8.268, 7.738, 1.832], [6.965, 9.978, 7.092], [3.976, 9.854, 2.662], [3.283, 7.699, 4.589], [0.004, 0.663, 10.812], [7.138, 2.484, 5.776], [5.571, 3.169, 11.023], [6.062, 0.11, 10.846], [8.558, 10.132, 0.847], [4.012, 6.774, 10.068], [1.549, 8.55, 2.625], [0.185, 4.895, 4.889], [0.461, 5.099, 10.751], [5.264, 8.128, 5.985], [1.654, 0.308, 2.319], [0.85, 7.388, 6.056], [4.178, 0.884, 1.252], [4.326, 0.187, 7.675], [10.695, 7.437, 3.551]], "Ta": [[3.659, 1.052, 6.115], [6.024, 1.565, 9.641], [8.621, 5.906, 8.334], [2.96, 1.735, 2.617], [5.027, 6.692, 4.606], [9.842, 4.452, 5.685], [0.241, 1.122, 1.233], [0.389, 7.359, 7.999], [7.865, 8.629, 11.239], [0.791, 7.017, 1.837], [5.989, 3.814, 6.701], [4.632, 5.212, 1.943], [7.233, 4.335, 10.753], [5.027, 9.76, 6.78], [5.078, 10.56, 1.165], [3.583, 2.911, 11.167], [4.825, 8.419, 10.137], [11.014, 8.484, 5.134], [8.355, 0.031, 2.341], [10.054, 5.766, 11.251], [8.684, 9.406, 7.808], [7.436, 0.595, 6.11], [2.733, 9.309, 3.925], [0.206, 4.15, 3.081], [8.559, 7.345, 3.598], [2.272, 5.681, 10.301]]}}, "structure_relaxed_by_dft": {"cubic_cell_side_angstrom": 11.188, "positions_angstrom": {"Ba": [[7.366, 3.344, 2.897], [10.999, 1.088, 5.105], [2.096, 10.77, 9.144], [9.646, 1.847, 9.028]], "O": [[5.37, 3.19, 8.144], [3.836, 1.439, 9.829], [4.222, 9.077, 8.429], [8.465, 5.535, 4.196], [4.977, 5.512, 6.094], [7.438, 2.5, 9.944], [8.505, 4.47, 0.683], [9.725, 3.232, 3.946], [9.052, 4.475, 9.518], [9.966, 5.791, 6.853], [1.639, 5.442, 2.706], [1.194, 8.509, 8.58], [10.34, 8.675, 6.857], [9.87, 2.869, 6.641], [1.971, 1.213, 6.789], [5.966, 8.653, 0.587], [8.875, 9.431, 9.47], [2.605, 3.67, 9.685], [8.207, 1.496, 1.403], [6.696, 5.332, 9.037], [6.484, 10.67, 2.344], [4.1, 3.228, 2.298], [1.567, 2.749, 3.558], [5.374, 4.968, 3.72], [7.716, 4.711, 6.758], [5.652, 0.091, 5.494], [10.232, 6.667, 9.066], [1.732, 5.854, 8.328], [10.844, 2.696, 1.71], [6.557, 8.39, 9.496], [6.06, 5.218, 0.882], [10.57, 7.376, 0.533], [10.553, 5.333, 1.822], [6.542, 7.495, 3.943], [3.273, 0.606, 4.226], [7.991, 7.565, 7.476], [4.242, 6.878, 2.587], [4.376, 2.757, 5.725], [7.076, 1.135, 7.916], [3.427, 10.095, 5.873], [9.146, 11.12, 6.828], [10.329, 11.177, 2.493], [1.923, 6.902, 0.336], [8.231, 0.517, 4.244], [8.958, 8.722, 4.673], [2.009, 2.162, 0.931], [3.753, 9.59, 11.026], [8.281, 6.701, 10.413], [0.866, 9.907, 4.771], [3.319, 4.744, 0.513], [8.128, 7.486, 1.679], [6.992, 9.952, 6.963], [4.016, 9.776, 2.583], [3.326, 7.938, 4.569], [0.078, 0.55, 10.747], [7.02, 2.552, 5.598], [5.428, 3.099, 10.846], [5.968, 0.089, 10.599], [8.555, 9.911, 0.84], [3.959, 6.612, 9.903], [1.536, 8.492, 2.727], [0.072, 4.832, 4.853], [0.433, 4.951, 10.585], [5.31, 8.027, 6.064], [1.751, 0.161, 2.343], [0.885, 7.236, 5.834], [4.22, 0.985, 1.307], [4.567, 0.415, 7.739], [10.505, 7.349, 3.391]], "Ta": [[3.662, 1.053, 6.147], [5.805, 1.516, 9.33], [8.465, 5.9, 8.239], [2.959, 1.725, 2.72], [4.926, 6.784, 4.558], [9.517, 4.348, 5.608], [0.291, 0.989, 1.318], [0.434, 7.107, 7.773], [7.82, 8.47, 11.052], [0.801, 6.966, 1.847], [5.809, 3.867, 6.516], [4.549, 5.19, 1.962], [7.102, 4.296, 10.556], [5.052, 9.658, 6.808], [5.086, 10.481, 1.097], [3.524, 2.788, 11.092], [4.761, 8.276, 10.069], [10.946, 8.41, 4.955], [8.368, 11.171, 2.3], [9.932, 5.658, 11.089], [8.698, 9.331, 7.643], [7.392, 0.669, 6.004], [2.711, 9.555, 3.876], [0.194, 4.095, 3.091], [8.395, 7.276, 3.498], [2.254, 5.529, 10.143]]}}, "run_times": ["melt and quench on the learned potential PET-MAD-S 1.6 (with VASP's single points, to correct its pressure), 6 runs (99 atoms): 5,496 to 9,424 s each on 4 vCPUs (AMD EPYC, Intel Xeon).", "r²SCAN+rVV10 relaxation in VASP, 6 runs (99 atoms): 428 to 3,163 s each on 16 vCPUs (AMD EPYC, Intel Xeon).", "r²SCAN response to a field in VASP, 4 runs (99 atoms): 1,337 to 3,276 s each on 16 vCPUs (AMD EPYC, Intel Xeon).", "r²SCAN+rVV10 force constants in VASP, 4 runs (99 atoms): 752 to 1,174 s each on 16 vCPUs (AMD EPYC, Intel Xeon).", "r²SCAN+rVV10 elastic constants in VASP, 6 runs (99 atoms): 897 to 1,565 s each on 16 vCPUs (AMD EPYC, Intel Xeon).", "HSE06 levels in VASP, 4 runs (99 atoms): 279 to 482 s each on 16 vCPUs (AMD EPYC, Intel Xeon).", "r²SCAN optical spectrum in VASP, 4 runs (99 atoms): 706 to 1,098 s each on 16 vCPUs (AMD EPYC)."]}